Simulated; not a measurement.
{"material": "amorphous SiO₂/largely crystalline HfO₂ with an oxide layer of 75% Pr and 25% Ba", "family": "dipole layers between amorphous silica and largely crystalline hafnia", "design": {"dopant": "Ba", "codopant": "Pr", "share": 75}, "added_cations_1e14_per_cm2": {"Ba": 1.81, "Pr": 5.44}, "method": "Learned potentials made this structure. NEP89 quenched the two films, and PET-MAD relaxed them, and then, with every mass set to 25 u, melted the middle of the stack at 5000 K, held it at 3200 K for 4.5 ps, cooled it to 1400 K in 9 ps and then to 100 K, and relaxed it. r²SCAN in our DFT code at 500 eV (PAW, Γ point, dipole correction) then relaxed it for up to 12 steps, towards 0.12 eV/Å. Atoms tagged 0 stayed where the potentials put them, and those tagged 2 moved as one body. The undoped stacks' and crystalline oxides' values were calculated beforehand in our DFT code, with the same PAW files. A threshold shift is the vacuum step of a blank, which is the same stack with a layer of HfO₂, less this stack's. The learned potential is poor for open 4f shells, so it melted La in place of Pr, and only the DFT relaxation tells the two apart. There Pr is trivalent, with its 4f electrons held in the core, so their levels are left out of the gap.", "check_against_measurements": "This method missed its check: for six elements, differences between mean shifts were 0.32 V off, where 0.25 was allowed and predicting no change gives 0.44. That supports a large change's direction, and not its size. The other quantities are unchecked. No measured shift was compared for Ba. No measured shift was compared for Pr.", "limits": "There is no silicon channel, gate metal or fixed charge, and the layer was put at the interface by hand. The potentials have no explicit long-range electrostatics. PET-MAD's energies favour large dipoles more than r²SCAN's do, so it probably exaggerates differences between layers. The slab's free faces can set its gap. The melt's height is fixed by an assumed volume for each oxide, which the added thickness mostly repeats.", "note": "This is one small glass. Its step scatters from glass to glass by 0.6 to 1.2 V, depending on the layer, so only the mean of many is a prediction. A state's shares are as our DFT code divides it among the atoms, and another division would give other shares.", "caution": "Some of these results are doubtful; see the notes after them.", "zero_of_the_shifts": "The blank only adds HfO₂ to HfO₂, which should shift nothing, yet its vacuum step lies 0.26 ± 0.05 V from that of the stack with no layer, for an unknown cause. So the zero of these shifts is unsure by about that much, and those from the blank were mostly more negative than the measured ones.", "threshold_shift_of_all_cells_V": {"mean": -0.905, "standard_error": 0.081, "cells": 128, "mean_from_the_stack_with_no_layer": -0.641}, "r2SCAN": {"vacuum_step_hafnia_less_silica_eV": 0.21, "slab_gap_eV": 3.977, "highest_filled_state_shares": {"Si": 0.0, "O": 0.95, "Hf": 0.05, "Pr": 0.0, "Ba": 0.0}, "lowest_empty_state_shares": {"Si": 0.18, "O": 0.71, "Hf": 0.01, "Pr": 0.1, "Ba": 0.0}, "threshold_shift_V": -2.612, "largest_force_left_eV_per_angstrom": 0.061, "dopants": {"Ba": {"effective_coordination_number": 6.01, "oxygen_bond_angstrom": 2.727, "share_of_its_oxygens_on_Si": 0.17, "share_of_its_oxygens_on_Hf": 0.75}, "Pr": {"effective_coordination_number": 4.94, "oxygen_bond_angstrom": 2.356, "share_of_its_oxygens_on_Si": 0.42, "share_of_its_oxygens_on_Hf": 0.62}}, "Si_O_Si_bridges": 41, "oxygens_on_one_Si": 14, "O_O_bonds": 0}, "structure_from_the_learned_potentials": {"cell_angstrom": [10.5, 10.5, 30.0], "elements": "Si O O O O O Si Si Si O O Si O O O O Si O Si O O Si Si O O O Si O O Si O O Si Si O Si O Si O O Si Si Si O O O O O Si O O O O O O O O O Si O O O Si O Si O Si O O O Si O Hf Hf Hf O O O O O O O O O O O O Hf Hf Hf O O Hf Hf Hf O Hf Hf O Hf Hf O O O O O Hf O O O Hf Hf O Hf O O O Hf O Hf O O O O O O O O Hf O O O O O O Hf Hf Hf O Hf O O O O O Pr O O O O Ba Pr O O Pr O Pr Pr O Ba Pr O O", "tags": "1110001011101001010110000001010001111000110010010101001010110110100101012222112221122111111211222121212111221111211122122111122222122121222111221111111111111111111", "positions_angstrom": [[7.549, 5.216, 11.031], [8.877, 5.627, 10.084], [3.934, 0.329, 9.779], [1.648, 9.165, 5.801], [3.771, 7.743, 5.423], [7.476, 1.032, 6.064], [0.442, 1.449, 11.586], [8.667, 5.42, 8.477], [4.892, 6.829, 11.337], [9.423, 8.545, 11.835], [6.308, 6.263, 10.822], [5.131, 8.196, 6.21], [10.147, 6.018, 15.702], [7.151, 5.95, 8.357], [3.136, 3.356, 7.366], [2.036, 4.724, 15.911], [9.757, 3.975, 6.455], [7.907, 4.973, 12.542], [4.71, 3.02, 7.338], [9.945, 1.08, 12.824], [1.829, 4.272, 9.568], [0.182, 9.459, 6.417], [2.316, 7.725, 6.119], [6.136, 0.165, 8.086], [9.752, 8.157, 6.08], [8.655, 4.036, 7.643], [6.038, 0.501, 6.526], [2.024, 1.141, 11.668], [9.465, 2.635, 5.649], [1.322, 4.265, 11.156], [4.958, 1.707, 6.4], [1.26, 6.576, 5.7], [10.224, 6.617, 6.264], [3.032, 10.455, 11.139], [5.004, 3.27, 11.544], [5.899, 2.837, 10.291], [5.156, 7.944, 12.492], [5.891, 5.716, 7.368], [1.317, 1.88, 8.668], [0.708, 3.971, 7.172], [5.566, 0.151, 9.608], [4.015, 4.116, 12.505], [0.189, 0.71, 8.826], [9.818, 6.382, 7.836], [0.462, 4.275, 13.864], [0.458, 9.828, 7.993], [9.933, 0.17, 5.701], [6.372, 1.304, 10.452], [9.016, 1.282, 6.417], [0.19, 3.041, 11.297], [6.062, 6.858, 6.194], [10.353, 0.493, 10.367], [9.345, 1.273, 8.038], [4.539, 5.926, 8.26], [2.092, 9.198, 10.879], [2.402, 7.455, 7.729], [1.742, 6.734, 14.352], [9.585, 5.311, 5.526], [0.922, 5.426, 14.86], [2.527, 3.735, 12.07], [4.741, 8.423, 7.781], [4.212, 10.351, 12.29], [4.01, 8.519, 17.224], [5.104, 2.772, 8.882], [5.577, 9.473, 12.125], [5.697, 9.625, 5.704], [1.774, 3.389, 8.237], [0.86, 5.749, 11.423], [5.662, 4.224, 6.768], [4.348, 4.013, 14.051], [3.788, 7.325, 8.536], [3.864, 7.367, 10.152], [4.387, 4.453, 24.137], [7.887, 9.705, 24.155], [6.137, 1.788, 23.04], [7.887, 0.673, 22.763], [2.845, 7.422, 20.91], [6.448, 9.344, 19.675], [6.138, 8.411, 24.525], [4.388, 3.2, 22.552], [7.89, 8.455, 22.57], [4.528, 7.666, 18.586], [3.853, 4.959, 19.552], [6.135, 5.6, 24.57], [6.134, 0.354, 24.576], [1.047, 4.609, 18.758], [6.09, 1.948, 20.913], [1.27, 3.355, 17.183], [2.748, 0.901, 18.819], [4.485, 8.492, 20.5], [5.998, 7.154, 20.956], [4.387, 0.672, 22.755], [7.842, 3.196, 20.295], [0.694, 3.392, 20.412], [4.386, 9.707, 24.152], [0.886, 0.674, 22.756], [0.887, 4.454, 24.143], [5.956, 0.7, 19.216], [4.389, 8.452, 22.569], [5.504, 5.777, 18.739], [7.885, 4.452, 24.141], [2.512, 1.847, 16.985], [2.637, 0.357, 24.573], [7.956, 1.393, 19.278], [7.722, 3.655, 18.187], [6.248, 4.434, 20.2], [2.638, 7.043, 23.05], [9.633, 3.161, 24.516], [10.16, 7.642, 17.856], [5.183, 5.194, 16.92], [4.448, 3.359, 20.449], [9.911, 0.499, 19.292], [9.64, 8.413, 24.526], [7.847, 7.923, 20.373], [9.501, 6.946, 20.946], [4.09, 10.406, 20.114], [7.887, 5.928, 22.757], [9.636, 1.791, 23.044], [1.283, 10.064, 19.222], [9.638, 7.044, 23.051], [2.639, 5.601, 24.57], [9.438, 4.372, 20.226], [6.511, 0.791, 17.276], [7.411, 6.795, 18.686], [0.825, 2.07, 18.876], [2.638, 3.161, 24.508], [0.882, 3.201, 22.559], [9.638, 0.356, 24.577], [2.637, 1.79, 23.039], [7.886, 3.201, 22.555], [4.509, 2.169, 18.794], [9.637, 5.601, 24.571], [0.888, 5.926, 22.756], [2.64, 7.789, 16.798], [0.887, 8.451, 22.569], [8.22, 2.027, 17.064], [0.887, 9.708, 24.151], [6.138, 7.043, 23.049], [6.136, 3.159, 24.51], [8.794, 9.854, 13.046], [9.449, 0.421, 17.356], [2.606, 2.326, 20.751], [4.388, 5.926, 22.752], [2.637, 8.413, 24.523], [7.576, 2.381, 15.244], [0.557, 8.297, 15.935], [5.961, 9.354, 10.516], [7.164, 3.82, 10.249], [9.926, 3.214, 16.545], [5.086, 8.189, 16.062], [7.484, 8.91, 16.774], [3.971, 6.21, 15.153], [6.804, 9.99, 13.008], [9.781, 1.913, 20.915], [0.446, 7.688, 10.494], [3.829, 10.078, 17.584], [8.976, 3.38, 13.754], [9.296, 5.455, 17.928], [4.121, 5.718, 12.194], [4.88, 2.443, 15.986], [0.83, 7.853, 19.905], [9.166, 9.206, 14.789], [9.219, 9.336, 19.992]]}, "structure_after_r2SCAN": {"cell_angstrom": [10.5, 10.5, 30.0], "elements": "Si O O O O O Si Si Si O O Si O O O O Si O Si O O Si Si O O O Si O O Si O O Si Si O Si O Si O O Si Si Si O O O O O Si O O O O O O O O O Si O O O Si O Si O Si O O O Si O Hf Hf Hf O O O O O O O O O O O O Hf Hf Hf O O Hf Hf Hf O Hf Hf O Hf Hf O O O O O Hf O O O Hf Hf O Hf O O O Hf O Hf O O O O O O O O Hf O O O O O O Hf Hf Hf O Hf O O O O O Pr O O O O Ba Pr O O Pr O Pr Pr O Ba Pr O O", "tags": "1110001011101001010110000001010001111000110010010101001010110110100101012222112221122111111211222121212111221111211122122111122222122121222111221111111111111111111", "positions_angstrom": [[7.605, 5.117, 11.043], [8.904, 5.603, 10.078], [3.946, 0.274, 9.772], [1.648, 9.165, 5.801], [3.771, 7.743, 5.423], [7.476, 1.032, 6.064], [0.459, 1.4, 11.592], [8.667, 5.42, 8.477], [4.94, 6.754, 11.315], [9.422, 8.548, 11.861], [6.363, 6.162, 10.842], [5.131, 8.196, 6.21], [10.238, 5.878, 15.681], [7.151, 5.95, 8.357], [3.136, 3.356, 7.366], [2.15, 4.662, 15.917], [9.757, 3.975, 6.455], [7.997, 4.83, 12.533], [4.71, 3.02, 7.338], [9.96, 1.058, 12.841], [1.841, 4.265, 9.566], [0.182, 9.459, 6.417], [2.316, 7.725, 6.119], [6.136, 0.165, 8.086], [9.752, 8.157, 6.08], [8.655, 4.036, 7.643], [6.038, 0.501, 6.526], [2.02, 1.009, 11.695], [9.465, 2.635, 5.649], [1.379, 4.21, 11.178], [4.958, 1.707, 6.4], [1.26, 6.576, 5.7], [10.224, 6.617, 6.264], [3.023, 10.344, 11.1], [5.102, 3.239, 11.562], [5.937, 2.805, 10.274], [5.246, 7.84, 12.486], [5.891, 5.716, 7.368], [1.317, 1.88, 8.668], [0.708, 3.971, 7.172], [5.578, 0.11, 9.614], [4.065, 4.074, 12.49], [0.189, 0.71, 8.826], [9.818, 6.382, 7.836], [0.645, 4.176, 13.822], [0.458, 9.828, 7.993], [9.933, 0.17, 5.701], [6.386, 1.269, 10.436], [9.016, 1.282, 6.417], [0.242, 2.99, 11.292], [6.062, 6.858, 6.194], [10.338, 0.491, 10.36], [9.345, 1.273, 8.038], [4.539, 5.926, 8.26], [2.069, 9.12, 10.754], [2.402, 7.455, 7.729], [1.818, 6.657, 14.342], [9.585, 5.311, 5.526], [1.04, 5.322, 14.844], [2.612, 3.604, 12.007], [4.741, 8.423, 7.781], [4.191, 10.186, 12.255], [4.145, 8.465, 17.19], [5.104, 2.772, 8.882], [5.606, 9.383, 12.118], [5.697, 9.625, 5.704], [1.774, 3.389, 8.237], [0.919, 5.691, 11.46], [5.662, 4.224, 6.768], [4.409, 4.022, 14.031], [3.788, 7.325, 8.536], [3.948, 7.377, 10.143], [4.464, 4.332, 24.107], [7.964, 9.585, 24.125], [6.214, 1.668, 23.01], [7.964, 0.553, 22.733], [2.921, 7.328, 20.871], [6.543, 9.248, 19.653], [6.216, 8.29, 24.495], [4.465, 3.079, 22.522], [7.968, 8.334, 22.54], [4.624, 7.592, 18.552], [3.937, 4.867, 19.554], [6.212, 5.48, 24.54], [6.211, 0.234, 24.546], [1.118, 4.518, 18.72], [6.181, 1.833, 20.883], [1.349, 3.263, 17.151], [2.835, 0.819, 18.792], [4.556, 8.397, 20.48], [6.07, 7.045, 20.917], [4.464, 0.552, 22.725], [7.922, 3.083, 20.265], [0.777, 3.286, 20.385], [4.464, 9.586, 24.122], [0.964, 0.553, 22.726], [0.964, 4.334, 24.113], [6.035, 0.595, 19.182], [4.466, 8.332, 22.539], [5.585, 5.691, 18.741], [7.963, 4.332, 24.111], [2.614, 1.783, 16.967], [2.714, 0.236, 24.543], [8.049, 1.297, 19.236], [7.816, 3.552, 18.139], [6.335, 4.319, 20.158], [2.716, 6.922, 23.02], [9.711, 3.04, 24.486], [10.246, 7.532, 17.885], [5.25, 5.106, 16.924], [4.535, 3.254, 20.422], [9.999, 0.405, 19.265], [9.717, 8.292, 24.496], [7.929, 7.825, 20.36], [9.574, 6.83, 20.911], [4.17, 10.31, 20.085], [7.965, 5.808, 22.727], [9.713, 1.671, 23.014], [1.372, 9.98, 19.18], [9.716, 6.923, 23.021], [2.716, 5.481, 24.54], [9.519, 4.253, 20.199], [6.61, 0.7, 17.244], [7.514, 6.681, 18.669], [0.897, 1.988, 18.829], [2.715, 3.041, 24.478], [0.96, 3.08, 22.529], [9.715, 0.236, 24.547], [2.714, 1.669, 23.009], [7.964, 3.08, 22.525], [4.606, 2.08, 18.763], [9.714, 5.481, 24.541], [0.966, 5.805, 22.726], [2.774, 7.76, 16.72], [0.964, 8.331, 22.539], [8.312, 1.928, 17.03], [0.964, 9.587, 24.121], [6.215, 6.923, 23.019], [6.213, 3.038, 24.48], [8.806, 9.829, 13.102], [9.538, 0.318, 17.326], [2.684, 2.213, 20.706], [4.466, 5.805, 22.722], [2.714, 8.293, 24.493], [7.66, 2.244, 15.199], [0.626, 8.11, 15.931], [6.003, 9.314, 10.505], [7.225, 3.761, 10.192], [10.016, 3.115, 16.454], [5.23, 8.106, 16.04], [7.61, 8.801, 16.835], [4.044, 6.164, 15.196], [6.811, 9.937, 13.011], [9.876, 1.799, 20.888], [0.395, 7.603, 10.534], [3.974, 10.021, 17.56], [9.116, 3.302, 13.812], [9.404, 5.342, 17.965], [4.093, 5.653, 12.087], [4.978, 2.406, 16.001], [0.889, 7.829, 19.938], [9.27, 9.114, 14.783], [9.302, 9.259, 20.0]]}, "notes_on_the_results": {"known_limit": "Where our DFT code holds a lanthanide's 4f shell in the core, it uses pslibrary's PAW files with an added f projector. That projector was set by agreement with VASP, so a repeat in VASP isn't wholly independent. "}, "run_times": ["melt and quench of 2 cells with the learned potential PET-MAD, 64 runs (163 atoms): 4,009 to 5,451 s each on 4 vCPUs (AMD EPYC).", "r²SCAN relaxation in our DFT code, 128 runs (163 atoms): 138 to 1,197 s each on 16 vCPUs (AMD EPYC, Intel Xeon).", "HSE06 single point in our DFT code, 4 runs (163 atoms): 580 to 788 s each on 16 vCPUs (AMD EPYC)."]}